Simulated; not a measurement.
{"formula": "BaY2Si2O7F2", "space_group": "P-1", "property": "point defect", "of": {"defect": "Mg on Y's site", "site": ["Y", "2i", 0.1729, 0.2017, 0.624]}, "method": {"name": "r²SCAN supercell at one k-point, searched from several starting structures in PBEsol, corrected for its size, and set against HSE06's band edges", "program": "VASP 6.6.1, with our DFT code for the band edges and the permittivity, and pydefect 0.10.1 for the correction", "known_error": "Twenty-four acceptors' levels were 0.26 eV from measured ones on average, and mostly too deep; formation energies were 0.5 eV off for Schottky and Frenkel pairs, nearly all in halides, and a like calculation of neutral oxygen vacancies was 0.8 eV off."}, "notes": ["Charges from +1 to −1 were calculated, in a supercell of 84 atoms whose images lie 10.0 Å apart. There, at one mean-value k-point, away from Γ, VASP relaxed nine defect structures with PBEsol, and then, with r²SCAN, the best at each charge that the defect held. A relaxation stops, often at its first step in the second functional, once it is predicted to gain under 4 meV more in the first or 8 meV in the second, and that gain is counted. One that runs out of steps may have up to 50 meV left. The size correction (after Kumagai and Oba) uses a static permittivity of 9.1 to 10.8 by axis. Of two sites it is on the one that is lowest at a charge of −1, by 0.46 eV in PBEsol. Its other charges were started only there, and on another site its levels may differ.", "Only the nearest neighbours are listed, so longer bonds may be left out.", "The remaining notes are on the crystal's structure and ground state.", "The gap in r²SCAN is typically 20 to 30% too narrow, by our tests."], "caution": "Some of these results are doubtful; see the notes after them.", "values": {"stable_charges": null, "transition_levels": null, "formation_energy_with_fermi_level_at_valence_band_top_eV": null, "formation_energy_with_fermi_level_in_mid_gap_eV": null}, "structure": {"cell": {"a": 5.168, "b": 6.842, "c": 11.744, "alpha": 92.96, "beta": 102.14, "gamma": 111.48}, "sites": [["Ba", "2i", 0.094, 0.3803, 0.2497], ["Y", "2i", 0.1729, 0.2017, 0.624], ["Y", "2i", 0.3166, 0.1948, 0.9559], ["Si", "2i", 0.2722, 0.9321, 0.218], ["Si", "2i", 0.372, 0.7516, 0.5656], ["O", "2i", 0.0215, 0.2737, 0.7909], ["O", "2i", 0.1272, 0.8534, 0.5558], ["O", "2i", 0.1722, 0.0587, 0.1168], ["O", "2i", 0.2942, 0.554, 0.6399], ["O", "2i", 0.3171, 0.0689, 0.3476], ["O", "2i", 0.4253, 0.7027, 0.4395], ["O", "2i", 0.448, 0.1183, 0.7846], ["F", "2i", 0.2862, 0.8261, 0.9457], ["F", "2i", 0.346, 0.4817, 0.0705]], "relaxed_in": "r²SCAN", "starting_structure": "a measured one from the Crystallography Open Database"}, "ground_state": {"method": "r²SCAN", "program": "our DFT code", "energy_above_hull_meV_per_atom": 0, "magnetic_order": "none"}, "notes_on_the_results": {"notes": ["The band edges are HSE06's, by our DFT code, 6.9 eV apart. Aligned by the mean electrostatic potential, HSE06's valence-band top lies 0.81 eV below r²SCAN's, and its conduction-band bottom 0.28 eV above r²SCAN's, whose gap is 5.84 eV with the supercell's settings. Unless it is said below, a deep level stays put while those edges move, so its depth changes by that edge's shift.", "The defect's levels aren't settled, since at a charge of +1 a run didn't finish or didn't settle.", "The study goes on without counting those runs of the defect, so none of the numbers below is settled. As the Fermi level rises through the gap, the defect's charge goes from 0 to −1. (0/−1) lies 1.61 eV above the valence-band top and 5.32 eV below the conduction-band bottom: its hole traps itself on a single O (one with 1 Ba, 1 Mg and 1 Si neighbours). That comes from the closed shell's own orbital, counted from the band edge, which avoids the self-interaction that spreads such a carrier. This level moves with that edge, so HSE06's shift is no part of its depth.", "At a charge of −1, it has 6 O at 2.04 to 2.42 Å, where Y had 7 O at 2.24 to 2.63 Å (of which 1 O is now 2.96 Å away). At a charge of 0 the defect has the trapped hole. 73% of its orbital is on one O, with 12% on another O nearby. The first O's bond to Si, of 1.59 Å, lengthens by 0.08 Å, its bond to Mg, of 2.04 Å, lengthens by 0.11 Å, and its bond to Ba, of 2.75 Å, lengthens by 0.15 Å.", "Formation energy, not settled: 0.00 eV with the Fermi level in mid-gap (1.85 eV at the valence-band top and −3.46 eV at the conduction-band bottom), under the conditions of growth that favour the defect most, with chemical potentials, counted from the elements at 0 K, of −5.17 eV for Mg and −8.64 eV for Y, in equilibrium with O₂ gas at 1000 K and 1 bar, solid Ba₄Y₃F₁₇ from the Materials Project, solid BaY₂Si₃O₁₀ from the Materials Project, solid Mg₃SiO₄F₂ from the Materials Project and solid Mg₇Si₈O₂₂F₂ from the Materials Project. Where the energy is below zero, the defect would form until it had moved the Fermi level.", "At a charge of 0 the defect can capture an electron from the conduction-band bottom, which frees 5.32 eV. Its luminescence isn't settled, since its levels aren't, so these numbers are only for information. The atoms then move, by 2.6 amu^½ Å in mass-weighted distance, and give 1.31 eV to phonons, so the emission peaks at 4.00 eV. Of that relaxation, 0.43 eV is the correction for the cell's size, mostly for the ions' polarisation beyond it. The motion and its forces are only those within the cell. By the forces that set off that motion, the phonons' mean energy is 77 meV, and so the Huang–Rhys factor is 17. That makes the band 0.75 eV wide at half its height in the cold, and 0.79 eV at 300 K. The two states' parabolas cross 3.1 eV up, which is the classical barrier to capture without light. Any error in HSE06's gap passes into these energies.", "At a charge of +1 at least one starting structure didn't settle, or rearranged the whole cell, and is left out."]}, "run_times": {"this_property": ["Our DFT code, r²SCAN single point (28 atoms, 30 k-points): 21 s on 4 vCPUs (Intel Xeon Platinum 8488C).", "Our DFT code, HSE06 single point with band energies (28 atoms, 18 k-points, bands at 1 k-point): 2.9 min on 16 vCPUs (AMD EPYC).", "Our DFT code, r²SCAN single point with band energies (28 atoms, 72 k-points, bands at 4 k-points): 14 s on 16 vCPUs (AMD EPYC).", "Our DFT code, r²SCAN DFPT Γ-point phonons, permittivity and Born charges with their ground state (28 atoms, 30 k-points, further k-points of its own for the field's response): 90 s on 16 vCPUs (AMD EPYC).", "pydefect, finite-size charge corrections, 18 runs: 2 to 4 s each on 4 vCPUs, summing to 41 s.", "Its runs, timed or not, include those on the perfect crystal, and any on an element, but not those behind its hull of competing phases."]}}